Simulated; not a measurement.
{"formula": "SrYRh4", "space_group": "F-43m", "property": "optical response and colour of a metal", "method": {"name": "r²SCAN", "program": "dft", "known_error": "In our tests on 21 metals, its reflectance near 633 nm missed the measured one by 4 percentage points in the median, but by 19 to 28 in copper, TiN and AuAl₂, and in an earlier test by 38 in VN."}, "notes": ["The spectrum is that of independent particles, without local fields or spin–orbit coupling. The free electrons' damping isn't calculated, but taken as 0.1 eV. The transitions between bands are smeared by 0.1 eV, and their lifetimes, which would smooth peaks and dips, are left out.", "A reflectance is a flat surface's at normal incidence, and the colour is that of its mirror reflection in daylight. They and ε are means over polarisations. The film is free-standing and has that mean ε, and the sunlight is AM1.5G. The sphere is far smaller than the wavelength, and a value for a range is a mean over photon energy. The dip is the lowest clear local minimum from 390 to 750 nm, and its place is only rough.", "The lowest plasmon is taken as the first energy at which ε₁ rises through zero with an ε₂ under 2, or under 5 if that zero is sharp. The strongest peak of energy loss can lie far higher. Over 8 eV ε₁ often grazes zero, so the plasmon can be many eV wide, and another zero could have counted. Its energy hasn't been tested against measurement."], "values": {"unscreened_plasma_energy_of_free_electrons_eV": 4.48, "lowest_plasmon_eV": 9.19, "interband_onset_eV": null, "reflectance_percent": {"450 nm": 52, "550 nm": 63, "633 nm": 73, "650 nm": 74}, "permittivity_at_633_nm": {"ε1": -17, "ε2": 19}, "dip_in_reflectance": {"wavelength_nm": 470, "reflectance_percent": 50}, "interband_ε2": {"0.5 eV": 45, "0.75 eV": 51, "1 eV": 57, "1.25 eV": 59, "1.5 eV": 48, "2 eV": 17, "3 eV": 15, "5 eV": 6.2}, "plasmonic_quality_−ε1/ε2_at_633_nm": 0.9, "colour_CIELAB": {"L*": 84, "a*": 5, "b*": 11, "C*": 12}, "sunlight_absorbed_by_an_opaque_piece_percent": 33, "daylight_through_a_10_nm_film_percent": 28, "absorption_of_a_small_sphere_in_water_um2_per_um3": {"400 to 700 nm": 16, "700 to 1350 nm": 2.7}, "mean_interband_ε2_from_800_to_2500_nm": 52}, "structure": {"cell": {"a": 7.586}, "sites": [["Sr", "4a", 0, 0, 0], ["Y", "4c", 0.25, 0.25, 0.25], ["Rh", "16e", 0.6247, 0.6247, 0.6247]], "relaxed_in": "r²SCAN", "starting_structure": "a calculated one from the Alexandria database"}, "ground_state": {"method": "r²SCAN", "program": "dft", "energy_above_hull_meV_per_atom": 12, "magnetic_order": "none"}, "notes_on_the_results": {"notes": ["The mean ε₁ first rises through zero at 0.78 eV, but with an ε₂ of 53 that is too damped to count as a plasmon. The lowest zero that is sharp, or has little loss, is the plasmon at 9.19 eV.", "Up to 8 eV, the mean ε₂ of the transitions between bands has local peaks of 59 at 1.2 eV and 15 at 2.8 eV. It is already over 1 at 0.3 eV, the lowest energy that is looked at, so no onset is given. A clear window, in which it stays under 1 just above the plasmon, is looked for only where the plasmon lies under 5 eV.", "The absorption of a small sphere of it in water has no strong, clear peak between 0.5 and 5 eV, but rises to 86 μm² per μm³ by 5 eV. The sphere's plasmon needs ε₁ near −3.5 and a small ε₂."]}, "run_times": {"this_property": ["r²SCAN single point with independent-particle optics (6 atoms, 8×8×8 k-mesh, 63 empty bands, k·p interpolation between the k-points): 3.8 min on 4 vCPUs (AMD EPYC)."]}}